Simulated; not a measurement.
{"material": "amorphous Al₂O₃", "defect": "Br in place of O", "method": "These results are calculated by density functional theory, in the hybrid HSE06 unless a key names another functional. The film is modelled by 6 periodic cells, with no surface, which were chosen from 8 for a low energy and a wide gap. First the learned potential PET-MAD-S 1.6 quenched them from the melt at about 60 K/ps, with springs to keep hot anions from pairing. r²SCAN then aged each by keeping whichever of over 100 local disturbances lowered it, and r²SCAN+rVV10 relaxed it to zero stress. Plain r²SCAN then relaxed its atoms once more. Each site is a random O atom of a cell. The film only relaxes about the defect, and isn't melted or annealed with it, so an impurity that was there during growth may be bonded otherwise. Our plane-wave PAW DFT code relaxed each charge at fixed volume and spin, first in r²SCAN (500 eV) from distorted starts and from the neighbouring charges' structures, and then in HSE06 (450 eV) from the best of those, at the k-point (¼, ¼, ¼), with Γ too for the band edges. Spin–orbit coupling and zero-point motion are left out. Charged cells have Kumagai and Oba's correction, and vertical levels that of Gake et al., both in our own code, with the film's dielectric constants from perturbation theory in r²SCAN, at Γ in one to three of its cells.", "known_error": "In our tests, mostly on vacancies, H and main-group guests in oxides and nitrides, a site's thermodynamic level in HSE06 moved by 0.05 eV in VASP at the same structures (root mean square), by 0.2 in a cell four times as large, and by 0.2 with 60% more starts, which moved a mean of six sites by 0.1. Most hardly moved, and a few by 1 eV or more. Those starts moved HSE06's vertical levels by 0.4 eV, and formation energies in both HSE06 and r²SCAN by 0.2, apart from two sites in Si₃N₄. Where we compared them, HSE06's gaps of such cells lay from about 1.5 eV under measured ones (SiO₂ and AlN) to about 1 over (Nb₂O₅), so whether a level near an edge is in a real film's gap isn't settled.", "check_against_measurements": "In HSE06, eleven vertical levels in amorphous oxides were 0.9 eV from measured absorption, photoemission and detrapping energies (root mean square), which misses our bar of 0.6, though an absorption also has the attraction that these leave out. The error in a change was 1.2 eV, against 2.1 for predicting none. HSE06's thermodynamic levels in two silicate glasses failed against redox potentials in melts: under 80% of pairs were in order, and changes were worse than predicting none. A melt compensates each charge and these cells don't, and the errors follow the defect's charge, by about 1 eV for each unit.", "warnings": [], "definitions": "A level is the Fermi level at which two relaxed charges are equal in energy, whatever barrier lies between them. A vertical level keeps the atoms of its first charge, and has no attraction between electron and hole. Each method's edges are its own highest filled and lowest empty levels of the same cell with nothing added. They can be tail states, and they and the film's own traps can lie on the miscoordinated atoms that a fast quench leaves. U is the level at which a charge gains an electron less that at which it loses one. It is given only at sites where every carrier is on or beside the defect, so its mean needn't be the difference of the mean levels. A carrier counts as spread if under about half of it lies in a sphere of 15 atoms' volume. So small a cell can't hold a shallow, hydrogen-like state. A state with no unpaired electron is spin-restricted. Each method has its own state of each charge, which is the lowest that it found, except that one with a spread carrier has to be 0.7 eV lower to count, and one with a carrier trapped elsewhere 0.5 eV. Charges that weren't tried can be lower, as the film itself can trap further carriers. A bond is any contact within 0.45 Å of the covalent radii's sum that no third atom bridges at over 80°. Formation energies have the Fermi level at the method's own valence edge, and exchange atoms with solid Br₂ and O₂ molecules. They leave out what the glass itself gained, where undoing the defect shows a gain.", "charges_tried": ["+1", "0", "−1"], "sites": 6, "levels": [{"charges": "+1/0", "above_valence_edge_in_hse06_ev": {"mean": 5.1, "standard_deviation": 0.56, "sites": 6}, "below_conduction_edge_in_hse06_ev": {"mean": 0.36, "standard_deviation": 0.48, "sites": 6}, "above_valence_edge_by_site_in_hse06_ev": [5.23, 5.67, 5.14, 5.41, 5.11, 4.04], "above_valence_edge_where_all_carriers_are_on_or_beside_the_defect_in_hse06_ev": {"mean": 4.59, "standard_deviation": 0.78, "sites": 2}, "above_valence_edge_in_r2scan_ev": {"mean": 4.17, "standard_deviation": 0.6, "sites": 6}, "notes_on_hse06": ["At 4 of the 6 sites a carrier lies mainly on the film's atoms beyond the defect's first neighbours at charge 0, in a trap that the film has anyway or that the defect made.", "At 2 of the 6 sites the spin changes on the atoms beside the Br, and hardly on the Br itself.", "At 1 of the 6 sites it lies above the conduction edge, so charge 0 is at best metastable."]}, {"charges": "0/−1", "above_valence_edge_in_hse06_ev": {"mean": 4.55, "standard_deviation": 0.61, "sites": 6}, "below_conduction_edge_in_hse06_ev": {"mean": 0.91, "standard_deviation": 0.54, "sites": 6}, "above_valence_edge_by_site_in_hse06_ev": [5.14, 4.66, 4.22, 5.02, 4.79, 3.48], "above_valence_edge_where_all_carriers_are_on_or_beside_the_defect_in_hse06_ev": {"mean": 3.85, "standard_deviation": 0.52, "sites": 2}, "above_valence_edge_in_r2scan_ev": {"mean": 3.78, "standard_deviation": 0.6, "sites": 6}, "notes_on_hse06": ["At 4 of the 6 sites a carrier lies mainly on the film's atoms beyond the defect's first neighbours at charge 0 and −1, in a trap that the film has anyway or that the defect made.", "At 2 of the 6 sites the spin changes on the atoms beside the Br, and hardly on the Br itself."]}, {"charges": "+1/−1", "above_valence_edge_in_hse06_ev": {"mean": 4.83, "standard_deviation": 0.56, "sites": 6}, "below_conduction_edge_in_hse06_ev": {"mean": 0.64, "standard_deviation": 0.48, "sites": 6}, "above_valence_edge_by_site_in_hse06_ev": [5.19, 5.16, 4.68, 5.21, 4.95, 3.76], "above_valence_edge_where_all_carriers_are_on_or_beside_the_defect_in_hse06_ev": {"mean": 4.22, "standard_deviation": 0.65, "sites": 2}, "above_valence_edge_in_r2scan_ev": {"mean": 3.97, "standard_deviation": 0.57, "sites": 6}, "notes_on_hse06": ["At 4 of the 6 sites a carrier lies mainly on the film's atoms beyond the defect's first neighbours at charge −1, in a trap that the film has anyway or that the defect made."]}], "vertical_levels": [{"from_charge": "0", "to_charge": "+1", "above_valence_edge_in_hse06_ev": {"mean": 1.86, "standard_deviation": 0.98, "sites": 2}, "below_conduction_edge_in_hse06_ev": {"mean": 3.54, "standard_deviation": 0.8, "sites": 2}, "above_valence_edge_by_site_in_hse06_ev": [null, null, 2.55, null, null, 1.17], "notes_on_hse06": ["At 4 of the 6 sites there is no value, as a carrier lay away from the defect, the orbital nearest the gap wasn't the defect's, the changed state wasn't found on it, or a calculation failed. The mean leaves such sites out."]}, {"from_charge": "0", "to_charge": "−1", "above_valence_edge_in_hse06_ev": {"mean": 5.03, "sites": 1}, "below_conduction_edge_in_hse06_ev": {"mean": 0.25, "sites": 1}, "above_valence_edge_by_site_in_hse06_ev": [null, null, null, null, null, 5.03], "notes_on_hse06": ["At 5 of the 6 sites there is no value, as a carrier lay away from the defect, the orbital nearest the gap wasn't the defect's, the changed state wasn't found on it, or a calculation failed. The mean leaves such sites out."]}, {"from_charge": "−1", "to_charge": "0", "above_valence_edge_in_hse06_ev": {"mean": 2.1, "sites": 1}, "below_conduction_edge_in_hse06_ev": {"mean": 3.42, "sites": 1}, "above_valence_edge_by_site_in_hse06_ev": [null, null, 2.1, null, null, null], "notes_on_hse06": ["At 5 of the 6 sites there is no value, as a carrier lay away from the defect, the orbital nearest the gap wasn't the defect's, the changed state wasn't found on it, or a calculation failed. The mean leaves such sites out."]}], "u_by_charge_in_hse06_ev": {"0": {"mean": -0.74, "standard_deviation": 0.26, "sites": 2}}, "states_in_hse06": [{"charge": "+1", "sites_where_it_is_the_lowest_of_the_charges_tried_somewhere_in_the_gap": 6, "sites_by_unpaired_electrons": {"0": 6}, "bonds_of_the_added_Br": {"Al": {"mean_number": 3.2, "mean_length_angstrom": 2.43}}, "formation_energy_in_r2scan_ev": {"mean": 3.43, "standard_deviation": 0.82, "sites": 6}}, {"charge": "0", "sites_by_where_its_carriers_lie": {"some trapped elsewhere in the film": 4, "on or beside the defect": 2}, "sites_where_it_is_the_lowest_of_the_charges_tried_somewhere_in_the_gap": 0, "sites_by_unpaired_electrons": {"1": 6}, "sites_by_element_with_most_spin": {"Al": 6}, "the_guests_spin_and_bonds_are_of": "the 2 of these sites with no carrier elsewhere", "spin_on_the_added_Br_where_the_state_has_unpaired_electrons": {"mean": 0.06, "standard_deviation": 0.04, "sites": 2}, "bonds_of_the_added_Br": {"Al": {"mean_number": 3.5, "mean_length_angstrom": 2.51}}, "formation_energy_in_r2scan_ev": {"mean": 7.61, "standard_deviation": 0.53, "sites": 6}}, {"charge": "−1", "sites_by_where_its_carriers_lie": {"some trapped elsewhere in the film": 4, "on or beside the defect": 2}, "sites_where_it_is_the_lowest_of_the_charges_tried_somewhere_in_the_gap": 6, "sites_by_unpaired_electrons": {"0": 6}, "the_guests_spin_and_bonds_are_of": "the 2 of these sites with no carrier elsewhere", "bonds_of_the_added_Br": {"Al": {"mean_number": 3.5, "mean_length_angstrom": 2.53}}, "formation_energy_in_r2scan_ev": {"mean": 11.38, "standard_deviation": 0.62, "sites": 6}}], "film": {"cells": 6, "atoms_in_a_cell": {"Al": 44, "O": 66}, "atoms_of_all_its_cells_by_number_of_bonds_in_r2scan": {"Al": {"4": 123, "5": 122, "6": 19}, "O": {"2": 13, "3": 342, "4": 41}}, "density_in_r2scan_rvv10_g_per_cm3": 3.18, "static_dielectric_constant_in_r2scan": 7.95, "electronic_dielectric_constant_in_r2scan": 2.79, "gap_in_hse06_ev": 5.46, "gap_in_r2scan_ev": 4.36, "cells_found_to_trap_one_hole_stably_with_nothing_added_in_hse06": "6 of 6", "level_of_that_hole_above_valence_edge_in_hse06_ev": {"mean": 0.62, "standard_deviation": 0.25, "sites": 6}, "cells_found_to_trap_one_electron_stably_with_nothing_added_in_hse06": "0 of 6"}, "run_times": ["a batch of r²SCAN relaxations in our DFT code, 89 runs (110 atoms): 11 to 775 s each on 16 vCPUs (AMD EPYC, Intel Xeon).", "a batch of r²SCAN single points in our DFT code, 6 runs (110 atoms): 9 to 12 s each on 16 vCPUs (AMD EPYC).", "a batch of HSE06 relaxations in our DFT code, 31 runs (2 to 110 atoms): 22 to 915 s each on 16 vCPUs (AMD EPYC).", "a batch of HSE06 single points in our DFT code, 8 runs (110 atoms): 19 to 252 s each on 16 vCPUs (AMD EPYC)."]}